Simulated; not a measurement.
{"series": "Splitting the dimer of B(NEtMe)Z2, in the gas", "what_changes": "the ligand Z", "about": "These values are gathered from the members' own records, and the series may have further members that aren't given here. A pair of members is compared in the methods that have both. The methods disagree on it if two put it in opposite orders, each by more than any stated margin, and it's otherwise too close to tell if one is within that margin. Signs are counted likewise. A percentage is null where the mean size is within the margin. Agreement between methods doesn't show that they're right.", "quantities": [{"quantity": "the reaction's enthalpy at 298 K, in kJ/mol", "methods_and_checks": ["Single points, in Gaussian bases, on PBE0-D3(BJ) structures, with shared vibrational and spin–orbit terms. CCSD(T) is in a triple-zeta basis, with MP2's correction to quadruple zeta. A member may never have been made. The check that follows covers only the members that are marked as within it. On 20 measured enthalpies of splitting dimers (halides of Li, Na, K, Al, Ga, In, Sn and Fe, and Al2Me6), ωB97M-V is off by a mean of 5 kJ/mol (3.1%), and passes the marks that were set beforehand."], "members": [{"member": "BH2(NEtMe) (Z = H)", "note": "The dimer is bridged by 2 NEtMe.", "ωB97M-V": 83.3, "PBE0-D3(BJ)": 88.6, "r²SCAN-D4": 78.4, "ωB97M(2)": 84.3, "CCSD(T)": 84.8}, {"member": "BMe2(NEtMe) (Z = Me)", "note": "The dimer is bridged by 2 NEtMe.", "ωB97M-V": 40.0, "PBE0-D3(BJ)": 33.0, "r²SCAN-D4": 25.3, "ωB97M(2)": 41.3, "CCSD(T)": 45.7}, {"member": "BCl2(NEtMe) (Z = Cl)", "note": "The dimer is bridged by 2 NEtMe.", "ωB97M-V": 64.1, "PBE0-D3(BJ)": 55.5, "r²SCAN-D4": 43.2, "ωB97M(2)": 66.3, "CCSD(T)": 67.6}], "agreement": {"margin": 4.0, "all methods": {"on_each_member's_sign": {"agree": 3, "disagree": 0}, "on_each_pair's_order": {"agree": 3, "disagree": 0}}, "PBE0-D3(BJ) against ωB97M-V": {"on_each_member's_sign": {"agree": 3, "disagree": 0}, "on_each_pair's_order": {"agree": 3, "disagree": 0}, "mean_difference": -3.43, "mean_absolute_difference_as_percent_of_the_mean_size": 11.2, "mean_absolute_difference_in_changes_between_members_as_percent_of_their_mean_size": 32.1}, "r²SCAN-D4 against ωB97M-V": {"on_each_member's_sign": {"agree": 3, "disagree": 0}, "on_each_pair's_order": {"agree": 3, "disagree": 0}, "mean_difference": -13.5, "mean_absolute_difference_as_percent_of_the_mean_size": 21.6, "mean_absolute_difference_in_changes_between_members_as_percent_of_their_mean_size": 37.0}, "ωB97M(2) against ωB97M-V": {"on_each_member's_sign": {"agree": 3, "disagree": 0}, "on_each_pair's_order": {"agree": 3, "disagree": 0}, "mean_difference": 1.5, "mean_absolute_difference_as_percent_of_the_mean_size": 2.4, "mean_absolute_difference_in_changes_between_members_as_percent_of_their_mean_size": 2.8}, "CCSD(T) against ωB97M-V": {"on_each_member's_sign": {"agree": 3, "disagree": 0}, "on_each_pair's_order": {"agree": 3, "disagree": 0}, "mean_difference": 3.57, "mean_absolute_difference_as_percent_of_the_mean_size": 5.7, "mean_absolute_difference_in_changes_between_members_as_percent_of_their_mean_size": 9.7}}}]}